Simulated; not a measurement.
{"formula": "Li5MnH8", "space_group": "Cmmm", "property": "orbital make-up of the electronic states", "method": {"name": "r²SCAN, with Löwdin's projections of the states", "program": "our DFT code", "known_error": "In our tests on 61 crystals, our DFT code and VASP agreed within 0.05 eV on a centre and 1 point on a share nine times in ten, but another choice of orbitals often changes a share by 10 to 60% of itself, and typically moves a centre by 0.1 eV, or by 0.3 for an early metal's d and 0.7 for a metal's p."}, "notes": ["Our DFT code projects the states on free atoms' orbitals, made orthogonal by Löwdin's method, and our own script averages over energy, so counts and shares are approximate.", "A shell's centre is the mean energy of the middle 80% of its filled states, over all its element's atoms, and its marks are the means around their 10% and 90% points. Its count includes its share of the bonds, so a formally empty shell has one too.", "Energies are from the valence-band top, and states are counted down to −12 eV. A shell may have gaps between its marks, so its centre is a mean and needn't be a level. Weight in a distant band can pull a mark far out, and the centre too.", "The shares of the highest filled and the lowest empty state are means over any states that are degenerate with them. Those within 0.3 eV can differ, since a flatter band nearby can outweigh that state.", "The rest of the states lies in shells that aren't named, such as most elements' outer s, or in no orbital, as between the atoms. Most metals' empty p shells aren't projected on, so their neighbours' counts and shares take in part of that weight.", "The remaining notes are on the crystal's structure and ground state.", "r²SCAN can choose the wrong magnetic order, or give one to a crystal that really has none."], "caution": "The crystal's structure or ground state is in some doubt; see the notes after the results.", "structure": {"cell": {"a": 5.524, "b": 7.844, "c": 5.69}, "sites": [["Li", "2a", 0, 0, 0], ["Li", "8m", 0.25, 0.25, 0.2417], ["Mn", "2d", 0, 0, 0.5], ["H", "4i", 0, 0.2503, 0], ["H", "4j", 0, 0.2093, 0.5], ["H", "8o", 0.2064, 0, 0.2904]], "relaxed_in": "r²SCAN", "starting_structure": "a calculated one, made by putting other elements into a structure from the Materials Project or the Crystallography Open Database and relaxing it with the learned potential PET-OMat"}, "values": {"filled_shells": {"Mn 3d": {"electrons_per_atom": 5.8, "centre_eV": -2.55, "lower_mark_eV": -4.4, "upper_mark_eV": -0.2}, "H 1s": {"electrons_per_atom": 1.4, "centre_eV": -3.73, "lower_mark_eV": -5.8, "upper_mark_eV": -2.2}}, "shares_within_0.3_eV_of_the_valence_band_top_percent": {"Mn 3d": 91, "H 1s": 3, "the rest": 6}, "shares_within_0.3_eV_of_the_conduction_band_bottom_percent": {"Mn 3d": 86, "H 1s": 2, "the rest": 12}, "shares_of_the_highest_filled_state_percent": {"Mn 3d": 87, "H 1s": 9, "the rest": 4}, "shares_of_the_lowest_empty_state_percent": {"Mn 3d": 85, "the rest": 15}}, "ground_state": {"method": "r²SCAN", "program": "our DFT code", "energy_above_hull_meV_per_atom": 27, "magnetic_order": "antiferromagnetic"}, "notes_on_the_results": {"notes": ["The remaining notes are on the crystal's structure and ground state.", "Without a U, the gap in r²SCAN of a compound with moments on an open d shell can be several times too narrow."]}, "run_times": {"this_property": ["Our DFT code, r²SCAN single point with density of states (28 atoms, 147 k-points, 720-point k-mesh for the density of states, spin-polarised): 24 s on 16 vCPUs (Intel Xeon)."]}}